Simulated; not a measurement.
{"formula": "C8H20Br2N2", "space_group": "P2_1/c", "property": "band gap", "method": {"name": "HSE06, without phonons or spin–orbit coupling, but for the values that name the coupling", "program": "dft", "known_error": "In our tests on crystals of molecules or rare-gas atoms, HSE06's gap was 2 to 4.6 eV narrower than our G₀W₀'s and 3.8 narrower than one measured band gap, though 0.3 above one edge of absorption."}, "notes": ["Coordinates of k are in the reciprocal axes of the conventional cell."], "structure": {"cell": {"a": 5.852, "b": 8.365, "c": 11.067, "beta": 92.42}, "sites": [["C", "4e", 0.1111, 0.0707, 0.1051], ["C", "4e", 0.1297, 0.2458, 0.4296], ["C", "4e", 0.1383, 0.6957, 0.913], ["C", "4e", 0.2059, 0.5757, 0.5453], ["H", "4e", -0.0062, 0.0394, 0.1757], ["H", "4e", 0.0041, 0.624, 0.8682], ["H", "4e", 0.0213, 0.1683, 0.3725], ["H", "4e", 0.2142, 0.1661, 0.8744], ["H", "4e", 0.2406, 0.6244, 0.9775], ["H", "4e", 0.2515, 0.1412, 0.1457], ["H", "4e", 0.2557, 0.1751, 0.4817], ["H", "4e", 0.2468, 0.7479, 0.3477], ["H", "4e", 0.2951, 0.6504, 0.6132], ["H", "4e", 0.3238, 0.545, 0.475], ["N", "4e", 0.0228, 0.6757, 0.4826], ["Br", "4e", 0.3996, 0.515, 0.2008]], "relaxed_in": "r²SCAN+rVV10", "starting_structure": "a measured one from the Crystallography Open Database"}, "values": {"band_gap_eV": 6.22, "gap_type": "indirect", "valence_top_at": "zone-boundary point k = (0.5, 0, 0)", "conduction_bottom_at": "Γ", "least_direct_gap_eV": 6.27, "least_direct_gap_at": "Γ", "band_gap_with_spin_orbit_eV": 6.13}, "ground_state": {"method": "r²SCAN+rVV10", "program": "dft", "energy_above_hull_meV_per_atom": 132, "band_gap_eV": 5.41, "magnetic_order": "none"}, "notes_on_the_results": {"notes": ["The gap with spin–orbit coupling is HSE06's, less the 0.09 eV that the coupling takes from the gap in r²SCAN on this structure."]}, "run_times": {"this_property": ["HSE06 single point with band energies (64 atoms, 18 k-points, bands at 7 k-points): 34 s on 16 vCPUs (AMD EPYC).", "r²SCAN single point, 2 runs (64 atoms): 7 s (16 k-points) and 13 s (90 k-points) on 16 vCPUs (AMD EPYC).", "r²SCAN single point with band energies, 2 runs (64 atoms, 16 k-points): 11 s (bands at 20 k-points) and 13 s (bands at 55 k-points) on 16 vCPUs (AMD EPYC).", "r²SCAN+SOC single point with band energies (64 atoms, 16 k-points, with a search for the band edges over many further k-points): 22 s on 16 vCPUs (AMD EPYC).", "Together these used 27 vCPU-minutes.", "Of these, the runs added for a study of the band edges with spin–orbit coupling (methods run: r²SCAN, r²SCAN+SOC) used 18 vCPU-minutes.", "A calculation may also rest on runs that weren't added for it."]}}